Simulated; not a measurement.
{"formula": "TbPO4", "space_group": "I4_1/amd", "property": "the optical frequencies, with the atoms that move in each", "method": {"name": "lattice dynamics at Γ, starting from the crystal as relaxed in LDA", "program": "our DFT code", "run_in": "LDA", "as_run": ["Our DFT code calculated the vibrations at Γ by perturbation theory in LDA, for the relaxed crystal."], "in_general": "The harmonic frequencies at the zone centre of the primitive cell are calculated in the ground state's own method and magnetic order, for a metal or an insulator. They leave out the longitudinal shift, anharmonicity and the rest of the zone, so they can't show that a crystal is stable. Against 15 or more crystals' measurements, r²SCAN's and HSE06's highest frequency was typically 2 or 3% off, more if soft. Our DFT code gives the force constants, or VASP the forces on displaced atoms, from which our own scripts take them. The scripts impose the crystal's symmetry and the acoustic sum rule, and find the modes.", "caveats": ["Our PAW files hold the 4f electrons of Tb in the core, as those of a trivalent ion, so its 4f moments and levels are left out unless a method treats that shell by name."]}, "notes": ["Our DFT code calculated the vibrations at Γ by perturbation theory in LDA, for the relaxed crystal."], "structure": {"origin_choice": 2, "cell": {"a": 6.837, "c": 5.98}, "sites": [["Tb", "4a", 0, 0.75, 0.125], ["P", "4b", 0, 0.25, 0.375], ["O", "16h", 0, 0.0742, 0.2147]], "relaxed_in": "LDA", "starting_structure": "a measured one from the Crystallography Open Database"}, "values": {"lowest_optical_vibration_at_Γ_in_cm⁻¹": 104, "highest_vibration_at_Γ_without_the_longitudinal_shift_in_cm⁻¹": 1062}, "notes_on_the_results": {"notes": ["Optical vibrations at Γ in cm⁻¹, each with the element that has the largest share of its kinetic energy: 104 (100% O), 131 (×2, 61% Tb), 149 (91% Tb), 186 (×2, 64% O), 208 (×2, 52% O), 220 (100% O), 284 (54% O), 305 (64% O), 308 (×2, 73% O), 314 (100% O), 337 (×2, 93% O), 396 (100% O), 476 (100% O), 500 (×2, 70% O), 547 (100% O), 556 (×2, 77% O), 616 (65% O), 635 (70% O), 981 (100% O), 991 (×2, 60% O), 994 (100% O), 1017 (×2, 60% O), 1060 (56% O), 1062 (61% O). In a polar crystal these are the transverse frequencies.", "Each element's frequency in cm⁻¹, if one of its atoms moved in every primitive cell, all in step, with the other atoms held, as a root mean square over sites and directions: Tb 165, P 729 and O 592. The root mean square of all the frequencies at Γ, with the three acoustic ones as zero, is 572 cm⁻¹."]}, "run_times": {"this_calculation": ["Our DFT code, LDA DFPT Γ-point phonons with their ground state (12 atoms, 4×4×4 k-mesh): 69 s on 4 vCPUs (AMD EPYC)."]}}